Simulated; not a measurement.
{"formula": "Cs2WSCl5", "space_group": "I4mm", "property": "a calculation that gave no result", "of": {"calculation": "magnetocrystalline anisotropy", "settings": {"functional": "r2SCAN", "self-consistent": false}}, "method": {"name": "magnetocrystalline anisotropy, for the crystal as relaxed in r²SCAN+U+rVV10 (U = 3 eV on W)", "program": "dft"}, "notes": ["The remaining notes are on the crystal's structure and ground state.", "The magnetic orders were compared without spin–orbit coupling, which is strong on W, and can change which is lowest.", "r²SCAN+U+rVV10 can choose the wrong magnetic order, or give one to a crystal that really has none.", "A U can give moments to a compound with one d electron that really has none, as it does the metal SrVO₃, and VO₂, whose ions really pair."], "caution": "The crystal's structure or ground state is in some doubt; see the notes after the results.", "structure": {"cell": {"a": 7.298, "c": 9.919}, "sites": [["Cs", "4b", 0, 0.5, 0], ["W", "2a", 0, 0, 0.225], ["S", "2a", 0, 0, 0.0078], ["Cl", "2a", 0, 0, 0.4792], ["Cl", "8c", 0.2327, 0.2327, 0.2504]], "relaxed_in": "r²SCAN+U+rVV10 (U = 3 eV on W)", "starting_structure": "a calculated one from the Alexandria database"}, "ground_state": {"method": "r²SCAN+U+rVV10", "program": "dft", "energy_above_hull_meV_per_atom": 39, "magnetic_order": "antiferromagnetic"}, "notes_on_the_results": {"notes": ["The anisotropy is not settled, since the spins' response to spin–orbit coupling could not be solved in second variation. Self-consistent runs, which don't need that response, weren't made.", "The remaining notes are on the crystal's structure and ground state.", "The spins lie 7.2 Å or more apart and hardly couple, so they would be paramagnetic at all but the lowest temperatures.", "The gap in r²SCAN+U+rVV10 may be too narrow, but a U on Mo or W can also open a gap in a crystal that is really a metal."]}, "run_times": {"this_calculation": ["r²SCAN single point with force-theorem magnetic anisotropy, stopped by an error (18 atoms, 32 k-points, spin-polarised): 2.3 min on 16 vCPUs (Intel Xeon).", "r²SCAN single point (18 atoms, 32 k-points, spin-polarised): 59 s on 4 vCPUs (Intel Xeon).", "pymatgen, Ewald sums of magnetic dipoles: 1 s on 4 vCPUs (AMD EPYC).", "Together these used 41 vCPU-minutes."]}}